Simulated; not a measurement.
{"formula": "Ag2BiSbS4", "space_group": "Imma", "property": "spin–orbit splittings at the band edges", "method": {"name": "r²SCAN with spin–orbit coupling", "program": "dft", "known_error": "In our tests on 11 semiconductors with no atom heavier than tellurium, r²SCAN's split-off energies were typically 5% under the measured ones (in Carrier and Wei, arXiv:cond-mat/0403409), while its gaps are usually too narrow, and its spin splittings have had only one test against measurement (Sakano et al., arXiv:1205.3005)."}, "notes": ["The bands, and so the gap, were made self-consistent with spin–orbit coupling, with no atom moved.", "The crystal has an inversion, which with time reversal keeps every level twofold, so no band's spins are split.", "Coordinates of k are in the reciprocal axes of the conventional cell.", "The remaining notes are on the crystal's structure and ground state.", "r²SCAN puts Cu's and Ag's filled d levels too high, so such a compound's gap is typically 0.6 to 1.1 eV too narrow, and can close.", "With spin–orbit coupling a gap in r²SCAN is usually too narrow, so it needn't be nearer the real one than the gap without."], "caution": "Some of these results are doubtful; see the notes after them.", "structure": {"cell": {"a": 7.874, "b": 7.937, "c": 11.179}, "sites": [["Ag", "4a", 0, 0, 0], ["Ag", "4c", 0.25, 0.25, 0.25], ["Bi", "4b", 0, 0, 0.5], ["Sb", "4d", 0.25, 0.25, 0.75], ["S", "8h", 0, 0.002, 0.7528], ["S", "8i", 0.2445, 0.25, 0.999]], "relaxed_in": "r²SCAN", "starting_structure": "a calculated one from the Alexandria database"}, "values": {"r²SCAN_gap_without_the_coupling_eV": 0.66, "r²SCAN_gap_with_the_coupling_eV": 0.45, "valence_top_at": "zone-boundary point k = (0, 0, 1)", "conduction_bottom_at": "Γ", "valence_spin_splitting_meV": 0, "valence_spin_splitting_coefficient_α_eV_Å": 0, "conduction_spin_splitting_meV": 0, "conduction_spin_splitting_coefficient_α_eV_Å": 0}, "ground_state": {"method": "r²SCAN", "program": "dft", "energy_above_hull_meV_per_atom": 46, "magnetic_order": "none"}, "notes_on_the_results": {"notes": ["In so narrow a gap the coupling may have inverted the bands, which this calculation doesn't check.", "Without the coupling, neither edge is a threefold level that lies clear of the other bands, so no split-off energy is given."]}, "run_times": {"this_property": ["r²SCAN+SOC single point with band energies (16 atoms, 48 k-points, with a search for the band edges over many further k-points): 30 s on 16 vCPUs (AMD EPYC)."]}}